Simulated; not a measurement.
{"formula": "CsCeCl5", "space_group": "C2/c", "property": "spin–orbit splittings at the band edges", "method": {"name": "r²SCAN with spin–orbit coupling", "program": "dft", "known_error": "In our tests on 11 semiconductors with no atom heavier than tellurium, r²SCAN's split-off energies were typically 5% under the measured ones (in Carrier and Wei, arXiv:cond-mat/0403409), while its gaps are usually too narrow, and its spin splittings have had only one test against measurement (Sakano et al., arXiv:1205.3005)."}, "notes": ["The bands, and so the gap, were made self-consistent with spin–orbit coupling, with no atom moved.", "The crystal has an inversion, which with time reversal keeps every level twofold, so no band's spins are split.", "Coordinates of k are in the reciprocal axes of the conventional cell.", "The remaining notes are on the crystal's structure and ground state.", "The gap of a halide in r²SCAN+rVV10 is typically 25 to 35% too narrow, by our tests."], "caution": "The crystal's structure or ground state is in some doubt; see the notes after the results.", "structure": {"cell": {"a": 12.028, "b": 7.427, "c": 11.139, "beta": 116.5}, "sites": [["Cs", "4e", 0, 0.502, 0.25], ["Ce", "4a", 0, 0, 0], ["Cl", "4e", 0, 0.0132, 0.25], ["Cl", "8f", 0.1438, 0.2771, 0.0636], ["Cl", "8f", 0.1794, 0.2249, 0.5991]], "relaxed_in": "r²SCAN+rVV10", "starting_structure": "a calculated one from the Alexandria database"}, "values": {"r²SCAN_gap_without_the_coupling_eV": 1.67, "r²SCAN_gap_with_the_coupling_eV": 1.56, "valence_top_at": "near k = (0.33, 0, 0.25)", "conduction_bottom_at": "zone-boundary point k = (1, 0, 0)", "valence_spin_splitting_meV": 0, "valence_spin_splitting_coefficient_α_eV_Å": 0, "conduction_spin_splitting_meV": 0, "conduction_spin_splitting_coefficient_α_eV_Å": 0}, "ground_state": {"method": "r²SCAN+rVV10", "program": "dft", "energy_above_hull_meV_per_atom": 57, "magnetic_order": "none"}, "notes_on_the_results": {"notes": ["Without the coupling, neither edge is a threefold level that lies clear of the other bands, so no split-off energy is given.", "The remaining notes are on the crystal's structure and ground state.", "The crystal's relaxation moved far from the starting structure."]}, "run_times": {"this_property": ["r²SCAN single point, 2 runs (14 atoms): 8 s (24 k-points) and 13 s (84 k-points) on 4 vCPUs (AMD EPYC).", "r²SCAN single point with band energies, 2 runs (14 atoms, 24 k-points): 6 s (bands at 30 k-points) and 12 s (bands at 79 k-points) on 16 vCPUs (AMD EPYC).", "r²SCAN+SOC single point with band energies (14 atoms, 24 k-points, with a search for the band edges over many further k-points): 21 s on 16 vCPUs (AMD EPYC).", "Together these used 12 vCPU-minutes."]}}